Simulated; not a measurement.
{"formula": "Ge2SeS3", "space_group": "Cm", "property": "phonon spectrum", "method": {"name": "harmonic phonons by finite displacements in r²SCAN+rVV10", "program": "The DFT code for the forces and phonopy 4.13 for the interpolation, with our own scripts for the force constants and sums", "known_error": "In our tests of r²SCAN on insulators without moments, the highest optical frequency at Γ, without any longitudinal shift, was typically 1.3% from the measured one (91 crystals) and the entropy at 298 K 1.2% (62), with nine in ten within about 6 and 4%, but one soft polar mode was 30% too low."}, "notes": ["The force constants are from frozen waves at 6 distinct wavevectors, on a superlattice that is at least 11 Å across.", "The LO–TO splitting is from Born charges and ε∞ found by perturbation theory with r²SCAN.", "The optical frequencies at Γ are without the shift of the longitudinal modes.", "The sums over the modes are given whether or not the crystal survives to each temperature, and leave out anharmonicity and thermal expansion.", "An instability between the calculated wavevectors could be missed, as could a weak one to a uniform strain.", "The Debye temperature is that of a Debye spectrum with the same mean frequency, and can lie far from the usual one, which rests on the sound waves.", "A negative frequency is an imaginary one.", "Wavevectors q are in the reciprocal axes of the conventional cell.", "The remaining notes are on the crystal's structure and ground state.", "The gap in r²SCAN+rVV10 is typically 20 to 30% too narrow, by our tests."], "caution": "Some of these results are doubtful; see the notes after them.", "values": {"has_imaginary_modes": null, "highest_frequency_cm-1": 441, "optical_frequencies_at_gamma_cm-1": [67, 98, 109, 111, 142, 153, 232, 232, 305, 324, 329, 336, 399, 419, 439], "highest_longitudinal_frequency_at_gamma_cm-1": 441, "frequencies_at_zone_boundary_cm-1": {"q = (1, 0, 1/2)": [12, 17, 50, 61, 101, 105, 106, 137, 154, 232, 236, 310, 324, 327, 335, 402, 432, 439], "q = (0, 0, 1/2)": [16, 25, 48, 60, 97, 108, 109, 142, 148, 232, 237, 310, 324, 327, 336, 407, 423, 440], "q = (1, 0, 0)": [27, 48, 54, 65, 97, 103, 109, 139, 145, 232, 241, 315, 324, 326, 335, 407, 430, 441], "q = (1/2, 1/2, 0)": [40, 42, 67, 70, 90, 108, 147, 152, 161, 167, 261, 282, 330, 344, 371, 420, 424, 427], "q = (1/2, 1/2, 1/2)": [46, 49, 69, 72, 85, 104, 146, 152, 160, 167, 260, 283, 330, 343, 369, 421, 425, 426]}, "dispersion_cm-1": {"(ζ, 0, 0)": {"ζ = 0": [0, 0, 0, 67, 98, 109, 111, 142, 156, 232, 232, 307, 324, 329, 336, 403, 426, 440], "ζ = 1/4*": [-6, 18, 20, 67, 98, 108, 111, 142, 155, 232, 233, 308, 324, 328, 336, 404, 426, 440], "ζ = 1/2*": [9, 34, 36, 66, 98, 106, 111, 141, 151, 232, 237, 311, 324, 328, 336, 405, 428, 441], "ζ = 3/4*": [22, 45, 49, 65, 97, 104, 110, 139, 147, 232, 240, 314, 324, 327, 335, 406, 429, 441], "ζ = 1": [27, 48, 54, 65, 97, 103, 109, 139, 145, 232, 241, 315, 324, 326, 335, 407, 430, 441]}, "(0, ζ, 0)": {"ζ = 0": [0, 0, 0, 67, 98, 109, 111, 142, 153, 232, 238, 305, 329, 335, 398, 399, 419, 439], "ζ = 1/4*": [8, 19, 74, 80, 92, 96, 111, 147, 156, 204, 253, 292, 331, 341, 385, 414, 419, 435], "ζ = 1/2*": [25, 39, 70, 78, 86, 106, 146, 151, 162, 168, 261, 282, 329, 344, 374, 420, 422, 430], "ζ = 3/4*": [53, 56, 71, 74, 82, 90, 111, 147, 154, 213, 251, 296, 328, 337, 352, 409, 427, 438], "ζ = 1": [27, 48, 54, 65, 97, 103, 109, 139, 145, 232, 241, 315, 324, 326, 335, 407, 430, 441]}, "(0, 0, ζ)": {"ζ = 0": [0, 0, 0, 67, 98, 109, 111, 143, 156, 232, 232, 309, 324, 329, 336, 406, 420, 441], "ζ = 1/8*": [5, 8, 21, 65, 98, 109, 110, 143, 155, 232, 233, 309, 324, 328, 336, 406, 421, 441], "ζ = 1/4*": [10, 15, 38, 61, 98, 109, 109, 143, 152, 232, 235, 310, 324, 328, 336, 406, 422, 441], "ζ = 3/8*": [14, 22, 48, 59, 97, 109, 109, 142, 149, 232, 237, 310, 324, 327, 336, 407, 423, 441], "ζ = 1/2": [16, 25, 48, 60, 97, 108, 109, 142, 148, 232, 237, 310, 324, 327, 336, 407, 423, 440]}}, "density_of_states": {"bin_width_cm-1": 25, "percent_of_modes": [2, 9, 10, 9, 8, 6, 7, 2, 2, 4, 3, 4, 2, 13, 3, 0, 8, 9]}, "mean_frequency_cm-1": 214, "mean_frequency_by_element_cm-1": {"Ge": 206, "Se": 140, "S": 245}, "debye_temperature_of_the_mean_frequency_K": 411, "widest_gap_cm-1": 21, "branch_groups": [{"branches": 11, "range_cm-1": [0, 261], "kinetic_energy_percent": {"S": 41, "Ge": 36, "Se": 23}}, {"branches": 1, "range_cm-1": [282, 315], "kinetic_energy_percent": {"Se": 38, "Ge": 33, "S": 29}}, {"branches": 6, "range_cm-1": [324, 441], "kinetic_energy_percent": {"S": 70, "Ge": 29}}], "zero_point_energy_meV_per_atom": 39.9, "vibrational_free_energy_meV_per_atom": {"50 K": 39, "100 K": 34, "200 K": 15, "298 K": -15, "600 K": -145, "1000 K": -376}, "vibrational_entropy_J_per_K_mol_atoms": {"50 K": 5.5, "100 K": 12.7, "200 K": 24.2, "298 K": 32.6, "600 K": 49.0, "1000 K": 61.5}, "isochoric_heat_capacity_J_per_K_mol_atoms": {"50 K": 7.6, "100 K": 13.3, "200 K": 19.7, "298 K": 22.2, "600 K": 24.2, "1000 K": 24.7}, "isochoric_specific_heat_at_298_K_J_per_g_K": 0.416, "mean_on_site_force_constant_N_per_m": {"Ge": 262, "Se": 136, "S": 150}, "rms_displacement_along_one_axis_at_298_K_Å": null, "rms_displacement_along_one_axis_at_0_K_Å": null, "rms_displacement_by_axis_at_298_K_Å": null}, "structure": {"cell": {"a": 10.684, "b": 5.924, "c": 6.087, "beta": 123.72}, "sites": [["Ge", "4b", 0, 0.2481, 0], ["Se", "2a", 0.367, 0, 0.6424], ["S", "2a", 0.1325, 0, 0.9321], ["S", "2a", 0.6237, 0, 0.3258], ["S", "2a", 0.8732, 0, 0.0813]], "relaxed_in": "r²SCAN+rVV10", "starting_structure": "a calculated one from the Open Quantum Materials Database"}, "ground_state": {"method": "r²SCAN+rVV10", "program": "dft", "energy_above_hull_meV_per_atom": 42, "magnetic_order": "none"}, "notes_on_the_results": {"notes": ["No mode is imaginary at the wavevectors that were calculated. Between them the interpolation dips to 6i cm⁻¹ in a few modes, which is probably its own error. Calculated directly at q = (1/3, 0, 0), where it gave 6i, the lowest mode is 13 cm⁻¹.", "The zone's boundary is listed only where a wave doubles the cell. The softest mode there has 45% of its kinetic energy on Ge, 30% on S and 25% on Se, and moves the atoms mostly along b.", "The displacements are unsettled and may be far off, and the sums at 50 to 200 K are less sure than the rest, since they rest on the longest waves, which the interpolation makes too soft.", "A mode at Γ or on the zone's boundary is too soft, beside the calculation's noise, to be sure of its frequency or that it's real.", "The dispersion's lines are in the reciprocal axes of the conventional cell, and run from Γ up to the wave that doubles the primitive cell. A point with * is interpolated, which is least sure for the lowest branches, and can make a real mode imaginary. At ζ = 0 the longitudinal modes have their shift for that direction. Here the interpolation may well make the lowest modes too soft."]}, "run_times": {"this_property": ["r²SCAN+rVV10 single point, 24 runs (6 atoms): from 21 s to 30 s (both of those: 192 k-points) on 4 vCPUs (AMD EPYC), summing to 10 min.", "r²SCAN+rVV10 single point, 80 runs: from 10 s (12 atoms, 96 k-points) to 37 s (36 atoms, 24 k-points) on 16 vCPUs (AMD EPYC), summing to 23 min.", "r²SCAN DFPT permittivity and Born charges with their ground state (6 atoms, 120 k-points, further k-points of its own for the field's response): 11 s on 16 vCPUs (AMD EPYC).", "phonopy, phonon spectrum and thermal properties from given force constants (6 atoms): 2 s on 4 vCPUs (AMD EPYC).", "phonopy, phonon density of states from given force constants (6 atoms): 2 s on 4 vCPUs (AMD EPYC).", "phonopy, phonon dispersion from given force constants (6 atoms): 2 s on 4 vCPUs (AMD EPYC).", "Together these used 6.8 vCPU-hours."]}}